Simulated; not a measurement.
{"formula": "GaAl2Sb3", "space_group": "Cc", "property": "spin–orbit splittings at the band edges", "method": {"name": "r²SCAN with spin–orbit coupling", "program": "dft", "known_error": "In our tests on 11 semiconductors with no atom heavier than tellurium, r²SCAN's split-off energies were typically 5% under the measured ones (in Carrier and Wei, arXiv:cond-mat/0403409), while its gaps are usually too narrow, and its spin splittings have had only one test against measurement (Sakano et al., arXiv:1205.3005)."}, "notes": ["The bands, and so the gap, were made self-consistent with spin–orbit coupling, with no atom moved.", "Coordinates of k are in the reciprocal axes of the conventional cell.", "The remaining notes are on the crystal's structure and ground state.", "The gap in r²SCAN+rVV10 is typically 20 to 30% too narrow, by our tests.", "With spin–orbit coupling a gap in r²SCAN+rVV10 is usually too narrow, so it needn't be nearer the real one than the gap without."], "structure": {"cell": {"a": 7.518, "b": 13.024, "c": 7.519, "beta": 109.38}, "sites": [["Ga", "4a", 0, 0.0828, 0], ["Al", "4a", -0.0003, 0.2496, 0.5], ["Al", "4a", 0.0005, 0.4165, 1.0003], ["Sb", "4a", 0.1244, 0.0826, 0.3736], ["Sb", "4a", 0.1244, 0.2489, 0.8752], ["Sb", "4a", 0.1266, 0.4166, 0.3756]], "relaxed_in": "r²SCAN+rVV10", "starting_structure": "a calculated one from the Alexandria database"}, "values": {"r²SCAN_gap_without_the_coupling_eV": 1.29, "r²SCAN_gap_with_the_coupling_eV": 1.08, "valence_top_at": "Γ", "conduction_bottom_at": "near k = (0.02, 1, −0.01)", "valence_split_off_energy_eV": 0.67, "valence_spin_splitting_meV": 0, "valence_spin_splitting_coefficient_α_eV_Å": "under 0.05", "conduction_spin_splitting_meV": 8, "conduction_spin_splitting_coefficient_α_eV_Å": 0.42}, "ground_state": {"method": "r²SCAN+rVV10", "program": "dft", "energy_above_hull_meV_per_atom": 3, "magnetic_order": "none"}, "notes_on_the_results": {"notes": ["Without the coupling, the valence edge at Γ has three levels within 14 meV. With it, the second pair of levels there lies 9.1 meV lower than the first, and the third 678 meV lower. That fits one threefold level which the crystal field has split, with a split-off energy of 674 meV, though the levels' orbitals weren't examined.", "Without the coupling, the conduction edge at the zone-boundary point k = (0, 1, 0) has three levels within 196 meV. With it, the second pair of levels there lies 166 meV higher than the first, and the third 194 meV higher. The closest fit to one threefold level has a split-off energy of under 1 meV. That doesn't count as a value, since unrelated levels can fit so small an energy by chance.", "Spins at the valence edge: the band's two branches lie within 1 meV of each other. Near Γ they have no splitting that is linear in k, or one with a coefficient under 0.05 eV Å.", "Spins at the conduction edge: the band's two branches lie 8.5 meV apart. The edge lies 0.018 Å⁻¹ from the zone-boundary point k = (0, 1, 0), where time reversal makes them meet, and 1.7 meV lower than the band there. Near that point they part by 2αk, with a linear coefficient α of 0.42 eV Å along [0 1 0], 0.36 roughly along [1 0 −3], and next to nothing at right angles to both. The spins circle round the point at right angles to k, in Rashba's pattern. Their component along any one axis makes up at most 57% of their squared length, with each direction of k weighted by its splitting squared. By the same measure, Rashba's pattern makes up 98%."]}, "run_times": {"this_property": ["r²SCAN single point, 2 runs (12 atoms): 10 s (3×3×3 k-mesh) and 43 s (5×5×5 k-mesh) on 4 vCPUs.", "r²SCAN single point with band energies (12 atoms, 3×3×3 k-mesh, bands at 76 k-points): 12 s on 16 vCPUs (Intel Xeon).", "r²SCAN single point with band energies, 3 runs (12 atoms, 3×3×3 k-mesh): from 11 s (bands at 9 k-points) to 19 s (bands at 28 k-points) on 4 vCPUs (AMD EPYC), summing to 47 s.", "r²SCAN+SOC single point with band energies (12 atoms, 3×3×3 k-mesh, with a search for the band edges over many further k-points): 54 s on 16 vCPUs (AMD EPYC).", "Together these used 24 vCPU-minutes."]}}